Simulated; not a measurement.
{"formula": "Ge", "space_group": "Fd-3m", "property": "the electronic and static permittivities, Born charges and optical vibrations at Γ", "method": {"name": "the dielectric response, starting from the crystal as relaxed in PBE0", "program": "our DFT code", "as_run": ["Our DFT code calculated the response to a field and the vibrations at Γ by perturbation theory in PBE0, for the relaxed crystal."], "in_general": "Perturbation theory gives the electronic permittivity and, except in most magnets, the Born charges. Where it can't take the ground state's functional, another stands in. Harmonic vibrations give the ions' part. Against measurements, r²SCAN's electronic permittivity was typically 5% off (HSE06's 2%), at worst 31% high or 66% low, and the top frequency 3%. Across 120 crystals, r²SCAN's static permittivity was typically 4% off below 20, and 21% above. Our DFT code gives the electrons' response and force constants. A repeat uses VASP. Our own scripts take slopes where runs give only forces or Berry phases, impose symmetry and sum rules, find the modes, and apply Gonze and Lee's formulas."}, "notes": ["Our DFT code calculated the response to a field and the vibrations at Γ by perturbation theory in PBE0, for the relaxed crystal.", "The Born charges are zero by symmetry."], "caution": "Some of these results are doubtful; see the notes after them.", "structure": {"origin_choice": 2, "cell": {"a": 5.677}, "sites": [["Ge", "8a", 0.125, 0.125, 0.125]], "relaxed_in": "PBE0", "starting_structure": "a measured one from the Crystallography Open Database"}, "values": {"electronic_permittivity": null, "static_permittivity": null, "refractive_index": null, "birefringence": null, "lowest_optical_vibration_at_Γ_in_cm⁻¹": null, "highest_vibration_at_Γ_without_the_longitudinal_shift_in_cm⁻¹": null, "highest_vibration_at_Γ_with_the_longitudinal_shift_in_cm⁻¹": null}, "notes_on_the_results": {"notes": ["This tool's values are printed only as calculated, and are too unsure to count as results. The response to a field didn't converge with the k-points of our usual mesh, nor with those of a finer one.", "Electronic permittivity ε∞, with the ions held: 14.39. Well below the gap and above the vibrations, the mean gives a refractive index of 3.793.", "No vibration is polar, so the static permittivity is the same.", "Optical vibrations at Γ in cm⁻¹: 305 (×3)."], "on_the_method": {"caveats": ["This tool's values are printed only as calculated, and are too unsure to count as results."]}}, "run_times": {"this_calculation": ["Our DFT code, PBE0 DFPT Γ-point phonons with their ground state (2 atoms, 9×9×9 k-mesh): 38 s on 16 vCPUs (Intel Xeon).", "Our DFT code, PBE0 single point (2 atoms, 6×6×6 k-mesh): 17 s on 16 vCPUs (Intel Xeon).", "Our DFT code, PBE0 DFPT permittivity and Born charges with their ground state, 2 runs (2 atoms): 44 s (6×6×6 k-mesh) and 2.9 min (9×9×9 k-mesh) on 16 vCPUs (Intel Xeon).", "Together these used 72 vCPU-minutes."]}}